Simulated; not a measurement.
{"formula": "Ba2SrCu3O6", "space_group": "P4/mmm", "property": "Bader charges", "method": {"name": "r²SCAN+U (U = 3 eV on Cu), with Bader's analysis of the density", "program": "our DFT code", "known_error": "In our tests on over 100 crystals, our DFT code's and VASP's mean charges of an element differed by 0.01 e in the median, and by about 0.3 e at most, in perchlorates, where our DFT code's match a calculation with all the electrons."}, "notes": ["Sites are numbered by element in the order of the structure's list, and are given only where an element's atoms differ by 0.05 e or more.", "A Bader charge is not an oxidation state: in a salt it's usually smaller, and in an alloy it also counts how the atoms share the space.", "Our own script averages the atoms' charges, and gives any maximum of the density on a bond between two like atoms of a non-metal or metalloid to those atoms.", "Electrons between the atoms, as in an electride, count as an atom's unless the density has a maximum there.", "The remaining notes are on the crystal's structure and ground state.", "r²SCAN+U can choose the wrong magnetic order, or give one to a crystal that really has none."], "caution": "The crystal's structure or ground state is in some doubt; see the notes after the results.", "structure": {"cell": {"a": 3.879, "c": 12.301}, "sites": [["Ba", "2g", 0, 0, 0.2999], ["Sr", "1a", 0, 0, 0], ["Cu", "1d", 0.5, 0.5, 0.5], ["Cu", "2h", 0.5, 0.5, 0.1437], ["O", "2h", 0.5, 0.5, 0.3564], ["O", "4i", 0, 0.5, 0.1393]], "relaxed_in": "r²SCAN+U (U = 3 eV on Cu)", "starting_structure": "a calculated one, made by putting other elements into a structure from the Materials Project or the Crystallography Open Database and relaxing it with the learned potential PET-OMat"}, "values": {"mean_charges_e": {"Ba": 1.55, "Sr": 1.59, "Cu": 0.89, "O": -1.23}, "charges_of_unlike_sites_e": {"Cu1": 0.51, "Cu2": 1.08}, "mean_basin_volumes_Å3": {"Ba": 23.7, "Sr": 15.3, "Cu": 14.5, "O": 13.1}}, "ground_state": {"method": "r²SCAN+U", "program": "our DFT code", "energy_above_hull_meV_per_atom": 52, "magnetic_order": "antiferromagnetic"}, "notes_on_the_results": {"notes": ["The remaining notes are on the crystal's structure and ground state.", "The ground state's Fermi level lies about 0.4 eV below a gap of about 0.6 eV, with 2 holes between them for every 24 atoms.", "The crystal comes out as a metal with its U, which suits insulators: a U favours moments, and an order of charges or orbitals that would open a gap can be missed."]}, "run_times": {"this_property": ["Our DFT code, r²SCAN+U single point with Bader charges (24 atoms, 243 k-points, spin-polarised): 58 s on 16 vCPUs (AMD EPYC)."]}}